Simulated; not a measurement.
{"title": "The resistivity that dilute In adds to Nb", "method": "Plane-wave PAW DFT in our DFT code, at 570 eV with a Fermi–Dirac smearing of 0.1 eV. In a small cell of 64 sites, r²SCAN relaxed each defect from one or more shaken starts with no symmetry, and the lowest end was searched for lower electronic and magnetic states in each functional but LAK, which is run without spin, and only where r²SCAN finds no moment. A moment that gains under 0.01 eV is dropped. That form, and up to two within 0.2 eV of it, were then relaxed with their symmetry held in a large cell of 216 sites at the crystal's own lattice, which chose between them. The resistivity is that of a lone defect in the infinite metal, to all orders in the large cell's self-consistent potential (on 4×4×4 k-points), and is averaged over its equivalent sites and orientations. One at.% is one defect for each 100 of the crystal's atoms. PBEsol, RPBE and LAK take the same structure, scaled to their own volume of the crystal. It's the cold, dilute limit, with no phonons, clusters or Kondo effect, and with no spin–orbit coupling unless that is named.", "our tests": "In our r²SCAN tests on about ten symmetric defects in six good metals, a denser mesh or a smearing of 0.04 eV changed the resistivity by at most 2%, and a cell of half the size by at most 4% (or 5% for one very weak scatterer). On 28 impurities' places, about twice as many fresh starts of the same kinds found nothing lower by more than about 0.01 eV, but other kinds of start often did. The functionals' spread is no bound on the error. Where H, B, C, N, O, F, P, S, Cl or Ar stands for a host atom, it was also searched from farther off that site. That found a lower form or pair at about one site in five, as their records say. Other guests had that search only in a few roomy hosts. About 600 of the searched sites also had a wider search in VASP, which led to a still lower form or pair at about 4% of them, so some of the rest probably have one too.", "lab check": "This method passed its lab check on elemental metals. The main method differed from the measured residual resistivities of 67 solutes and vacancies, in 12 elemental metals, by 30% on average, where our limit for passing is 35%. The 6 vacancies were off by a factor of 1.6 on average (5 too high), and the 12 solutes in cobalt by a factor of 1.6 on average (11 too low). The worst was a magnetic solute, too low by a factor of 4.9 in r²SCAN, but within a quarter in three other functionals. The main method differed from 6 less certain values, among them Ru's only two, by a factor of 2.3 on average. We found no measurement for Rh, Ir or a compound.", "host": {"formula": "Nb", "structure": "bcc", "space group": "Im-3m (229)", "a, b and c in r²SCAN, Å": [3.304, 3.304, 3.304]}, "defects": [{"defect": "In on the Nb site", "the added resistivity in the dilute limit, in µΩ·cm per at.%, as a mean over directions": {"r²SCAN": 5.18, "PBEsol": 4.99, "RPBE": 5.17, "LAK": 5.63}, "the methods' range, as % of their mean": 12, "that resistivity from the small cell, in r²SCAN": {"relaxed": 5.08, "with the host's atoms left on their sites": 4.38}, "the relaxed defect, in r²SCAN": {"nearest atoms' distances from it, Å (and those of their sites in the perfect crystal)": ["8 Nb at 2.95 (2.86)", "6 Nb at 3.29 (3.30)"], "largest move of a host atom, Å": 0.09, "swelling of the crystal at a fixed number of sites, Å³, from the stress": 3.0, "Bader charge, e": -0.76}, "search": {"starts": 1}}], "series": ["The resistivity of In in place of an atom in conductors for wiring", "The resistivity of foreign atoms on the Nb site of Nb"], "structures, in r²SCAN": {"crystal": {"primitive vectors, Å": [[-1.6522, 1.6522, 1.6522], [1.6522, -1.6522, 1.6522], [1.6522, 1.6522, -1.6522]], "atoms, Å": ["Nb 0 0 0"], "supercell, in primitive vectors": [[6, 0, 0], [0, 6, 0], [0, 0, 6]]}, "In on the Nb site": {"place in the crystal, Å": [0.0, 0.0, 0.0], "nearest atoms, from there": ["In 0 0 0", "Nb 1.704 1.704 -1.704", "Nb -1.704 -1.704 1.704", "Nb 1.704 -1.704 1.704", "Nb -1.704 1.704 -1.704", "Nb -1.704 1.704 1.704", "Nb 1.704 1.704 1.704", "Nb 1.704 -1.704 -1.704", "Nb -1.704 -1.704 -1.704", "Nb 3.292 0 0", "Nb -3.292 0 0", "Nb 0 3.292 0", "Nb 0 0 3.292", "Nb 0 -3.292 0", "Nb 0 0 -3.292", "Nb 0 -3.31 3.31", "Nb 0 3.31 -3.31", "Nb -3.31 0 3.31", "Nb 3.31 3.31 0", "Nb 3.31 0 3.31", "Nb -3.31 3.31 0", "Nb 0 3.31 3.31", "Nb 0 -3.31 -3.31", "Nb 3.31 0 -3.31", "Nb 3.31 -3.31 0", "Nb -3.31 0 -3.31", "Nb -3.31 -3.31 0"]}}, "run_times": ["r²SCAN relaxation of the perfect crystal in our DFT code (1 atoms): 4 s on 8 vCPUs (AMD EPYC).", "r²SCAN relaxations from several starts, without symmetry, in our DFT code (64 atoms): 1,529 s on 16 vCPUs (Intel Xeon).", "r²SCAN search for lower electronic states in our DFT code (64 atoms): 420 s on 16 vCPUs (AMD EPYC).", "PBEsol stresses of the perfect crystal, for its volume, in our DFT code (1 atoms): 7 s on 8 vCPUs (AMD EPYC).", "PBEsol search for lower electronic states in our DFT code (64 atoms): 381 s on 16 vCPUs (AMD EPYC).", "RPBE stresses of the perfect crystal, for its volume, in our DFT code (1 atoms): 7 s on 8 vCPUs (AMD EPYC).", "RPBE search for lower electronic states in our DFT code (64 atoms): 260 s on 16 vCPUs (Intel Xeon 6975P-C).", "r²SCAN relaxation in our DFT code (216 atoms): 131 s on 16 vCPUs (AMD EPYC).", "r²SCAN residual resistivity in our DFT code, 3 runs (64 to 216 atoms): 90 to 739 s each on 16 vCPUs (Intel Xeon, Intel Xeon 6975P-C).", "PBEsol residual resistivity in our DFT code (216 atoms): 696 s on 16 vCPUs (Intel Xeon).", "RPBE residual resistivity in our DFT code (216 atoms): 1,011 s on 16 vCPUs (AMD EPYC 9755).", "LAK stresses of the perfect crystal, for its volume, in our DFT code (1 atoms): 10 s on 8 vCPUs (AMD EPYC).", "LAK residual resistivity in our DFT code (216 atoms): 694 s on 16 vCPUs (Intel Xeon 6975P-C).", "r²SCAN single point on the perfect supercell in our DFT code, 2 runs (64 to 216 atoms): 40 to 60 s each on 16 vCPUs (AMD EPYC, Intel Xeon).", "PBEsol single point on the perfect supercell in our DFT code (216 atoms): 57 s on 16 vCPUs (AMD EPYC).", "RPBE single point on the perfect supercell in our DFT code (216 atoms): 57 s on 16 vCPUs (AMD EPYC).", "r²SCAN stresses of the perfect crystal, for its volume, in our DFT code (1 atoms): 8 s on 8 vCPUs (AMD EPYC)."]}